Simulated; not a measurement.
{"formula": "Cs2Li3GaO4", "space_group": "Ibam", "property": "elastic stiffness", "method": {"name": "r²SCAN, from the stresses under strains of about 1% with the atoms relaxed, at 0 K", "program": "dft", "known_error": "In our tests of r²SCAN on semiconductors and insulators without moments, the bulk modulus was typically 6% from the measured one (167 crystals), and the shear modulus 4%, mostly too high (57)."}, "notes": ["The constants are the independent ones, in Voigt's notation, with x along a and y in the plane of a and b.", "The first three moduli are a polycrystal's, as Hill's means of Reuss's and Voigt's bounds, and they give the sound speeds and the Debye temperature. The hydrostatic bulk modulus is a single crystal's, in the limit of zero pressure. The minimum conductivity is Cahill's estimate of what vibrations alone would carry in the same solid fully disordered, at high temperature, and isn't the crystal's.", "An elastically stable crystal can still have unstable vibrations.", "The remaining notes are on the crystal's structure and ground state.", "The gap in r²SCAN is typically 20 to 30% too narrow, by our tests."], "caution": "Some of these results are doubtful; see the notes after them.", "structure": {"cell": {"a": 5.021, "b": 9.987, "c": 11.854}, "sites": [["Cs", "8j", 0.2394, 0.1276, 0], ["Li", "4a", 0, 0, 0.25], ["Li", "8g", 0, 0.2404, 0.25], ["Ga", "4b", 0.5, 0, 0.25], ["O", "16k", 0.2329, 0.3822, 0.1765]], "relaxed_in": "r²SCAN", "starting_structure": "a calculated one from the Materials Project"}, "values": {"bulk_modulus_GPa": 51.6, "shear_modulus_GPa": 27.9, "young_modulus_GPa": 70.8, "poisson_ratio": 0.27, "elastically_stable": true, "elastic_constants_GPa": {"C11": 127, "C12": 25.1, "C13": 22.3, "C22": 124, "C23": 23.4, "C33": 81.9, "C44": 12.5, "C55": 13.9, "C66": 51.0}, "density_g_per_cm3": 4.7, "hydrostatic_bulk_modulus_GPa": 50.6, "bulk_modulus_bounds_GPa": [50.6, 52.7], "shear_modulus_bounds_GPa": [22.8, 32.9], "universal_anisotropy_index": 2.3, "bulk_over_shear_modulus": 1.85, "young_moduli_along_x_y_z_GPa": [118, 114, 74.9], "linear_compressibilities_along_x_y_z_per_TPa": [5.21, 5.27, 9.29], "longitudinal_sound_speed_km_per_s": 4.35, "transverse_sound_speed_km_per_s": 2.44, "mean_sound_speed_km_per_s": 2.71, "debye_temperature_K": 328, "minimum_lattice_thermal_conductivity_W_per_m_K": 0.85}, "ground_state": {"method": "r²SCAN", "program": "dft", "energy_above_hull_meV_per_atom": 0, "magnetic_order": "none"}, "notes_on_the_results": {"notes": ["The crystal is so anisotropic that its polycrystal's shear modulus, and what follows from that, is only a rough guide."]}, "run_times": {"this_property": ["r²SCAN relaxation in a fixed cell for the elastic constants, 5 runs (20 atoms, 72 k-points): from 11 s (3 steps) to 48 s (5 steps) on 4 vCPUs, summing to 2.7 min.", "r²SCAN relaxation in a fixed cell for the elastic constants, 2 runs (20 atoms, 72 k-points): 9 s (4 steps) and 10 s (5 steps) on 16 vCPUs (AMD EPYC).", "Together these used 16 vCPU-minutes."]}}